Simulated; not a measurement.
{"material": "rutile TiO₂ with 2 Y for Ti and 2 interstitial H in 8 formula units, in the lowest arrangement found, stress-free", "wanted": "its energy against competing phases", "series": ["rutile TiO₂ with 2 M for Ti and 2 interstitial H in 8 formula units, in the lowest arrangement found, stress-free: M changes", "rutile TiO₂ with 2 Y for Ti in 8 formula units, made neutral, in the lowest arrangement found, stress-free: what makes it neutral changes", "rutile TiO₂ with n times 1 Y for Ti and 1 interstitial H, in the lowest arrangement found, stress-free: the share changes"], "method": "Plane-wave PAW DFT in VASP 6.6.1 (a patched build, r10 and r13), at 0 K and without spin, in a neutral periodic cell, Ti₆Y₂H₂O₁₆. It has a cutoff of 600 eV, mostly the GW potentials, a correction for Pulay stress, and 16 k-points, moved a quarter of a step off Γ. The learned potential PET-MAD relaxed all 264 distinct arrangements of the added and missing atoms. It then searched for distortions from 222 shaken starts, and PBEsol relaxed its lowest 4 minima and went on from the lowest. The arrangements had two searches, of which the second and longer favoured symmetric ones, and replaced the first only if PBEsol put it 3 meV per formula unit lower. As the cell repeats, its added Y atoms form endless sheets of sites under 4.7 Å apart. Each functional relaxed the atoms and the lattice itself, and went on downhill wherever a vibration at Γ was unstable, alone or with a strain, whose stiffness was taken from the learned potential. So only distortions with this cell's period were tried. PBEsol had put another form of the rutile cell, with 1.0% less volume, within 1 meV per formula unit of its own, so r²SCAN+rVV10 and the LDA then relaxed it too. Since the functionals then had different forms of the rutile cell, r²SCAN+rVV10, PBEsol and the LDA each relaxed another functional's form too. That gave no minimum of this phase over 0.5 meV per formula unit below the one that each functional already had, which may be such a form itself. Each functional's values are for the lowest minimum of this phase that it reached, to within 0.5 meV per formula unit, and any force constants that it takes from PBEsol are for PBEsol's own relaxation of that form or of its start. Each other phase has its own search and relaxations, in a cell and on a k-mesh of its own. HSE06's energies are for the r²SCAN+rVV10 structures, as PBEsol's on a fine k-mesh plus the hybrid's change from it on a coarse one.", "definitions": "A formula unit is that of the undoped host, TiO₂, with its share of any added or missing atoms. Energies have no zero-point or thermal part, and no surfaces. A cell's framework is the bonds of the cations on Ti's sites, up to 1.3 times each one's mean length. The cell counts as its phase while it keeps most of the ideal framework's bonds, gains few others, and keeps roughly its shape, so it may be tilted, distorted, or rebuilt around a dopant. Coordinations are Hoppe's effective ones.", "known_errors": ["Against measurements, where the first method is judged by marks that were set beforehand.", "The enthalpy from undoped rutile to anatase, brookite and α-PbO₂-type TiO₂, in r²SCAN+rVV10, PBEsol, the LDA and HSE06: 3 changes are off by 169%, 287%, 240% and 305% of their mean size (mark 50%); the sign is right in 0, 0, 0 and 0 of 3 (mark 100%). That misses.", "Every method here puts undoped anatase, brookite and α-PbO₂-type TiO₂ below rutile, though all three are measured to lie above it.", "In four cases, finer k-meshes moved these energies by up to 1.5 meV per formula unit (6% of that difference), and HSE06's by up to 4 meV (1% of that one).", "A doped cell is one arrangement, and not an average over them. So the arrangement, and the cell's shape, can decide the sign of a change, and of a trend with the share.", "The learned potential slightly favours polar forms. Of the first 135 cells that were searched again from another seed, two ended lower, by 1 and 4 meV per formula unit. "], "doubts": ["Some of these results are doubtful; see the notes after them."], "the anatase phase's energy over the rutile one's, in meV per formula unit": {"r²SCAN+rVV10": -38.9, "PBEsol": -83.3, "LDA": -83.7, "HSE06": -79.8, "methods_agree_on_the_sign": "yes"}, "changes": {"from": "rutile TiO₂, stress-free", "the anatase phase's energy over the rutile one's, in meV per formula unit": {"r²SCAN+rVV10": -34.6, "PBEsol": -20.5, "LDA": -49.1, "HSE06": 11.5, "methods_agree_on_the_sign": "no"}}, "each_phase_in_r²SCAN+rVV10": {"rutile": {"space_group": "Ima2", "a_b_c_A": [4.754, 4.754, 3.128], "volume_per_formula_unit_A3": 35.22, "mean_bond_A_and_coordination": {"Ti": [1.936, 5.3], "Y": [2.232, 6.0], "H": [0.972, 1.0]}, "framework's_bonds": {"ideal": 48, "lost": 2, "new": 0}, "largest_shift_from_an_ideal_site_A": 0.35, "HSE06_gap_eV": 4.08}, "anatase": {"space_group": "P1", "a_b_c_A": [3.597, 3.805, 10.919], "volume_per_formula_unit_A3": 36.84, "mean_bond_A_and_coordination": {"Ti": [1.911, 5.1], "Y": [2.312, 6.6], "H": [1.04, 1.1]}, "framework's_bonds": {"ideal": 48, "lost": 2, "new": 4}, "largest_shift_from_an_ideal_site_A": 1.45, "HSE06_gap_eV": 4.2}}, "notes_on_the_results": {"doubts": ["The rutile cell ends in another form in the LDA than in r²SCAN+rVV10 and PBEsol, so their values are for different structures, in which some distances differ by about 1.5 Å or more, even at one volume.", "From some starts the learned potential relaxed the anatase cell into another structure, which it put about 14 meV per formula unit lower, so that cell is probably only metastable.", "The anatase cell is partly rebuilt, since its framework has 4 bonds that the ideal phase lacks."]}, "run_times": ["a search with the learned potential PET-MAD, 2 runs (26 atoms): 200 to 241 s each on 16 vCPUs (Intel Xeon).", "a search with the learned potential PET-MAD, 2 runs (26 atoms): 287 to 404 s each on 32 vCPUs (AMD EPYC).", "PBEsol relaxation in VASP, 14 runs (26 atoms): 166 to 814 s each on 16 vCPUs (AMD EPYC, Intel Xeon).", "PBEsol forces on displaced atoms in VASP, 17 runs (26 atoms): 558 to 1,310 s each on 16 vCPUs (AMD EPYC, Intel Xeon).", "r²SCAN+rVV10 relaxation in VASP, 4 runs (26 atoms): 742 to 1,499 s each on 16 vCPUs (AMD EPYC, Intel Xeon).", "PBEsol permittivity and Born charges by perturbation theory in VASP, 4 runs (26 atoms): 572 to 2,278 s each on 16 vCPUs (AMD EPYC, Intel Xeon).", "r²SCAN+rVV10 forces on displaced atoms in VASP, 14 runs (26 atoms): 454 to 1,261 s each on 16 vCPUs (AMD EPYC, Intel Xeon).", "LDA relaxation in VASP, 5 runs (26 atoms): 224 to 452 s each on 16 vCPUs (AMD EPYC, Intel Xeon).", "LDA forces on displaced atoms in VASP, 9 runs (26 atoms): 173 to 776 s each on 16 vCPUs (AMD EPYC, Intel Xeon).", "r²SCAN+rVV10 relaxation under constant forces in VASP (26 atoms): 1,815 s on 16 vCPUs (AMD EPYC).", "r²SCAN+rVV10 levels on a fine mesh in VASP (26 atoms): 566 s on 16 vCPUs (AMD EPYC).", "PBEsol relaxation under constant forces in VASP (26 atoms): 456 s on 16 vCPUs (AMD EPYC).", "PBEsol levels on a fine mesh in VASP, 3 runs (26 atoms): 293 to 339 s each on 16 vCPUs (AMD EPYC).", "LDA permittivity and Born charges by perturbation theory in VASP (26 atoms): 1,430 s on 16 vCPUs (AMD EPYC).", "LDA relaxation under constant forces in VASP (26 atoms): 422 s on 16 vCPUs (AMD EPYC).", "LDA levels on a fine mesh in VASP (26 atoms): 401 s on 16 vCPUs (AMD EPYC).", "HSE06 single point in VASP, 2 runs (26 atoms): 749 to 868 s each on 32 vCPUs (AMD EPYC).", "dielectric-dependent hybrid single point in VASP (26 atoms): 523 s on 32 vCPUs (Intel Xeon).", "a relaxation with the learned potential PET-MAD (26 atoms): 93 s on 8 vCPUs (Intel Xeon)."]}